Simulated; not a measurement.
{"formula": "Ba2GeSi2", "space_group": "C2/m", "property": "plasma frequency and Fermi velocity", "method": {"name": "r²SCAN", "program": "The DFT code and BoltzTraP2 26.3.1", "known_error": "In our tests on 28 metals, its plasma frequencies missed the measured ones by 13% in the median and were mostly too high, most of all in the magnets Fe and FeSn, at 1.7 and 2.6 times the measured."}, "notes": ["BoltzTraP2 interpolated the bands from 516 irreducible k-points. The sums over the Fermi surface are at 300 K, without spin–orbit coupling. The plasma frequency is Drude's, unscreened. All electrons are taken to have one mean free path λ, which isn't calculated. Correlations that make electrons heavier are left out."], "structure": {"cell": {"a": 12.302, "b": 4.76, "c": 10.828, "beta": 113.54}, "sites": [["Ba", "4i", 0.1149, 0, 0.4139], ["Ba", "4i", 0.2803, 0, 0.8506], ["Ge", "4i", 0.4507, 0, 0.1837], ["Si", "4i", 0.0299, 0, 0.91], ["Si", "4i", 0.4089, 0, 0.3874]], "relaxed_in": "r²SCAN", "starting_structure": "a calculated one from the Alexandria database"}, "values": {"plasma_frequency_eV": 2.78, "rms_fermi_velocity_1e5_m_per_s": 4.74, "resistivity_times_mean_free_path_1e-16_ohm_m2": 32.6, "lowest_plasma_frequency_eV": 1.83, "highest_plasma_frequency_eV": 3.84, "resistivity_times_mean_free_path_along_best_axis_1e-16_ohm_m2": 19.0, "resistivity_times_mean_free_path_along_worst_axis_1e-16_ohm_m2": 62.0}, "ground_state": {"method": "r²SCAN", "program": "dft", "energy_above_hull_meV_per_atom": 103, "magnetic_order": "none"}, "notes_on_the_results": {"notes": ["The plasma frequency is 3.84 eV along b, 2.26 at 9° from c and 1.83 at 9° from the normal to the bc plane, with a root mean square of 2.78. On their own k-mesh, these sums have 0.38 states per eV and atom at the Fermi level.", "The resistivity times λ is 19.0 × 10⁻¹⁶ Ω m² along b, 42.6 at 9° from the normal to the ab plane and 62.0 at 9° from a, with a harmonic mean of 32.6."]}, "run_times": {"this_property": ["r²SCAN single point with band energies, 5 runs (10 atoms, 180 k-points): from 12 s (bands at 69 k-points) to 29 s (bands at 320 k-points) on 16 vCPUs (Intel Xeon), summing to 1.9 min.", "BoltzTraP2, band interpolation and Boltzmann transport, 3 runs (10 atoms, 5 bands): from 2 s (69 irreducible k-points) to 3 s (516 irreducible k-points) on 4 vCPUs (AMD EPYC), summing to 8 s.", "Together these used 30 vCPU-minutes."]}}